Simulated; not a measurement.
{"material": "amorphous SiO₂/largely crystalline HfO₂ with an oxide layer of 50% Sr and 50% Ti", "family": "dipole layers between amorphous silica and largely crystalline hafnia", "design": {"dopant": "Sr", "codopant": "Ti", "share": 50}, "added_cations_1e14_per_cm2": {"Sr": 3.63, "Ti": 3.63}, "method": "Learned potentials made this structure. NEP89 quenched the two films, and PET-MAD relaxed them, and then, with every mass set to 25 u, melted the middle of the stack at 5000 K, held it at 3200 K for 4.5 ps, cooled it to 1400 K in 9 ps and then to 100 K, and relaxed it. r²SCAN at 500 eV (PAW, Γ point, dipole correction) then relaxed it for up to 12 steps, towards 0.12 eV/Å. Atoms tagged 0 stayed where the potentials put them, and those tagged 2 moved as one body. The undoped stacks' and crystalline oxides' values were calculated beforehand in the DFT code, with the same PAW files. A threshold shift is the vacuum step of a blank, which is the same stack with a layer of HfO₂, less this stack's.", "check_against_measurements": "This method missed its check: for six elements, differences between mean shifts were 0.32 V off, where 0.25 was allowed and predicting no change gives 0.44. That supports a large change's direction, and not its size. The other quantities are unchecked. Measured with Sr alone, in other stacks: the most negative of five caps of unknown dose (Kirsch et al., Applied Physics Letters, 2008), whose shifts were 0.25 to 0.6 V in size (Sivasubramani et al., VLSI Symposium 2007). Measured with Ti alone, in other stacks: about +0.25 V for 1 nm of its oxide (Maeng et al., Applied Physics Letters 96, 082905, 2010).", "limits": "There is no silicon channel, gate metal or fixed charge, and the layer was put at the interface by hand. The potentials have no explicit long-range electrostatics. PET-MAD's energies favour large dipoles more than r²SCAN's do, so it probably exaggerates differences between layers. The slab's free faces can set its gap. The melt's height is fixed by an assumed volume for each oxide, which the added thickness mostly repeats.", "note": "This is one small glass. Its step scatters from glass to glass by 0.6 to 1.2 V, depending on the layer, so only the mean of many is a prediction. A state's shares are as the DFT code divides it among the atoms, and another division would give other shares.", "zero_of_the_shifts": "The blank only adds HfO₂ to HfO₂, which should shift nothing, yet its vacuum step lies 0.26 ± 0.05 V from that of the stack with no layer, for an unknown cause. So the zero of these shifts is unsure by about that much, and those from the blank were mostly more negative than the measured ones.", "threshold_shift_of_all_cells_V": {"mean": -0.597, "standard_error": 0.075, "cells": 128, "mean_from_the_stack_with_no_layer": -0.332}, "r2SCAN": {"vacuum_step_hafnia_less_silica_eV": -0.588, "slab_gap_eV": 3.412, "highest_filled_state_shares": {"Si": 0.0, "O": 0.96, "Hf": 0.04, "Ti": 0.0, "Sr": 0.0}, "lowest_empty_state_shares": {"Si": 0.01, "O": 0.2, "Hf": 0.01, "Ti": 0.78, "Sr": 0.0}, "threshold_shift_V": -0.653, "largest_force_left_eV_per_angstrom": 0.084, "dopants": {"Sr": {"effective_coordination_number": 5.31, "oxygen_bond_angstrom": 2.537, "share_of_its_oxygens_on_Si": 0.43, "share_of_its_oxygens_on_Hf": 0.52}, "Ti": {"effective_coordination_number": 4.21, "oxygen_bond_angstrom": 1.855, "share_of_its_oxygens_on_Si": 0.44, "share_of_its_oxygens_on_Hf": 0.38}}, "Si_O_Si_bridges": 40, "oxygens_on_one_Si": 16, "O_O_bonds": 0}, "structure_from_the_learned_potentials": {"cell_angstrom": [10.5, 10.5, 29.0], "elements": "Si Si O O O O Si Si O Si Si Si O O Si O O O O O Si Si Si O Si Si O O Si Si O Si O O O O O Si Si O O O O O O O O O O O Si O Si O O O Si O O O Si O O O O O O O O Si Si O O O O O Hf Hf Hf O O O Hf O O O O O Hf O Hf O Hf O O O O Hf O O Hf O Hf Hf Hf O O Hf Hf O Hf O O O O O Hf O O O O O Hf Hf Hf O Hf O Hf O O O O O O Hf O O O O O Hf O Hf O Ti Ti Ti Sr Sr O O Ti O O O O O O O Sr Sr O O", "tags": "11101110100010000010101010011111000100001110011001001010010111100110010111211111121212222121212112221222111211222212111221212112221111222222112111111111111111111111", "positions_angstrom": [[2.055, 9.887, 12.724], [8.026, 1.147, 9.205], [1.809, 5.653, 9.543], [2.651, 1.291, 7.257], [1.658, 0.391, 13.953], [9.252, 9.654, 14.036], [4.822, 9.187, 12.237], [8.625, 1.405, 6.148], [9.088, 7.442, 12.611], [2.862, 2.906, 7.188], [1.826, 6.92, 8.541], [10.411, 3.842, 6.098], [2.234, 6.112, 13.179], [6.499, 3.457, 7.421], [7.624, 4.631, 7.465], [4.256, 3.054, 6.266], [7.015, 5.874, 6.641], [8.949, 10.359, 5.725], [2.126, 3.83, 14.001], [7.37, 8.236, 5.6], [5.277, 1.416, 13.246], [3.783, 0.12, 7.295], [2.101, 4.087, 9.825], [3.461, 9.398, 6.264], [10.07, 8.404, 13.48], [7.291, 8.768, 8.806], [8.755, 1.414, 7.791], [6.079, 2.616, 16.6], [5.419, 4.079, 16.874], [7.514, 3.85, 10.181], [6.24, 2.727, 12.849], [2.886, 4.663, 12.812], [2.096, 7.242, 5.394], [6.136, 8.044, 7.916], [7.091, 1.838, 5.662], [1.166, 2.321, 16.149], [9.135, 4.276, 7.011], [0.604, 6.722, 5.882], [6.324, 7.329, 6.452], [3.176, 3.6, 8.646], [0.078, 2.134, 12.337], [0.836, 8.85, 12.554], [7.058, 2.364, 9.707], [7.843, 4.937, 9.029], [9.776, 2.42, 5.516], [7.414, 7.949, 10.199], [1.843, 8.266, 9.483], [1.421, 3.504, 6.681], [3.222, 7.095, 7.717], [8.876, 3.659, 11.04], [3.409, 7.758, 6.239], [8.639, 8.682, 7.847], [5.989, 4.339, 12.616], [4.869, 7.239, 5.73], [4.286, 8.603, 10.814], [10.0, 7.893, 5.617], [8.78, 8.806, 6.198], [2.384, 10.302, 11.151], [7.026, 10.352, 9.054], [6.3, 4.571, 11.001], [10.123, 2.538, 10.898], [7.014, 5.438, 13.182], [0.747, 3.157, 9.857], [5.224, 0.85, 7.07], [3.758, 9.966, 8.756], [10.196, 4.881, 15.201], [2.728, 4.065, 11.318], [0.204, 5.249, 5.261], [0.657, 6.54, 7.499], [3.016, 9.284, 10.016], [5.748, 2.313, 6.549], [9.266, 1.199, 10.28], [3.749, 5.854, 19.629], [1.086, 0.528, 18.088], [8.017, 2.452, 23.733], [1.21, 4.209, 18.084], [7.53, 2.359, 18.266], [4.98, 4.275, 19.685], [5.063, 7.624, 19.552], [5.919, 8.146, 12.838], [3.84, 9.409, 19.949], [2.767, 5.956, 23.727], [10.139, 7.702, 19.514], [10.458, 2.455, 23.676], [5.476, 0.196, 12.14], [8.019, 5.95, 23.728], [2.76, 9.456, 23.731], [10.412, 7.707, 21.72], [9.163, 7.704, 23.306], [1.08, 5.97, 20.014], [6.576, 9.452, 22.206], [3.586, 0.609, 18.059], [9.164, 0.701, 23.308], [6.367, 7.88, 18.046], [7.69, 4.198, 21.917], [3.936, 4.045, 17.639], [3.608, 7.719, 17.996], [3.91, 0.703, 23.306], [5.163, 0.702, 21.722], [7.692, 0.699, 21.92], [2.336, 2.355, 18.156], [5.163, 7.701, 21.719], [3.911, 7.704, 23.303], [3.913, 4.204, 23.308], [10.176, 0.726, 19.622], [6.323, 9.481, 20.107], [9.043, 8.24, 17.751], [1.327, 5.956, 22.2], [7.614, 9.433, 18.504], [9.152, 5.923, 19.313], [6.577, 5.95, 22.205], [7.691, 7.703, 21.918], [5.163, 4.202, 21.723], [10.414, 0.703, 21.72], [9.042, 9.471, 19.969], [10.46, 5.956, 23.673], [2.284, 6.055, 18.234], [9.035, 2.489, 19.782], [3.787, 2.504, 19.686], [2.441, 7.707, 21.912], [2.442, 0.706, 21.915], [1.095, 9.45, 20.085], [6.576, 2.449, 22.206], [7.336, 7.049, 11.981], [1.324, 9.456, 22.201], [1.108, 2.374, 19.916], [4.912, 0.7, 19.646], [10.455, 9.456, 23.676], [1.327, 2.455, 22.203], [2.766, 2.456, 23.732], [6.197, 5.979, 20.165], [6.421, 4.319, 18.232], [3.754, 1.886, 13.244], [1.125, 7.766, 18.113], [5.202, 9.452, 23.674], [9.164, 4.2, 23.304], [5.208, 2.452, 23.68], [5.209, 5.956, 23.679], [8.012, 9.452, 23.739], [2.442, 4.205, 21.917], [5.916, 0.848, 14.6], [10.205, 4.227, 19.525], [10.413, 4.201, 21.718], [2.441, 9.385, 18.553], [8.766, 0.675, 17.986], [2.399, 2.038, 14.543], [10.078, 3.294, 16.093], [5.026, 0.692, 16.292], [10.272, 10.393, 16.053], [8.507, 1.274, 13.205], [3.575, 1.852, 15.882], [9.093, 2.072, 15.359], [1.146, 5.925, 14.743], [4.499, 4.778, 13.04], [4.548, 9.581, 16.063], [3.499, 9.194, 13.219], [9.038, 3.715, 17.609], [6.342, 2.346, 19.973], [2.273, 6.083, 16.111], [5.656, 5.338, 15.951], [7.904, 6.113, 17.19], [4.375, 7.31, 15.331], [0.257, 7.553, 14.707], [6.218, 0.523, 17.982]]}, "structure_after_r2SCAN": {"cell_angstrom": [10.5, 10.5, 29.0], "elements": "Si Si O O O O Si Si O Si Si Si O O Si O O O O O Si Si Si O Si Si O O Si Si O Si O O O O O Si Si O O O O O O O O O O O Si O Si O O O Si O O O Si O O O O O O O O Si Si O O O O O Hf Hf Hf O O O Hf O O O O O Hf O Hf O Hf O O O O Hf O O Hf O Hf Hf Hf O O Hf Hf O Hf O O O O O Hf O O O O O Hf Hf Hf O Hf O Hf O O O O O O Hf O O O O O Hf O Hf O Ti Ti Ti Sr Sr O O Ti O O O O O O O Sr Sr O O", "tags": "11101110100010000010101010011111000100001110011001001010010111100110010111211111121212222121212112221222111211222212111221212112221111222222112111111111111111111111", "positions_angstrom": [[2.179, 9.687, 12.693], [8.033, 1.141, 9.21], [1.833, 5.646, 9.549], [2.651, 1.291, 7.257], [1.806, 0.191, 13.922], [9.405, 9.418, 14.031], [4.93, 8.997, 12.132], [8.625, 1.405, 6.148], [9.174, 7.253, 12.542], [2.862, 2.906, 7.188], [1.826, 6.92, 8.541], [10.411, 3.842, 6.098], [2.294, 5.88, 13.124], [6.499, 3.457, 7.421], [7.624, 4.631, 7.465], [4.256, 3.054, 6.266], [7.015, 5.874, 6.641], [8.949, 10.359, 5.725], [2.329, 3.572, 13.998], [7.37, 8.236, 5.6], [5.469, 1.232, 13.088], [3.783, 0.12, 7.295], [2.121, 4.075, 9.828], [3.461, 9.398, 6.264], [10.191, 8.169, 13.429], [7.291, 8.768, 8.806], [8.755, 1.414, 7.791], [6.516, 2.209, 16.499], [5.858, 3.669, 16.783], [7.578, 3.842, 10.181], [6.378, 2.606, 12.701], [3.001, 4.453, 12.8], [2.096, 7.242, 5.394], [6.136, 8.044, 7.916], [7.091, 1.838, 5.662], [1.515, 1.994, 16.114], [9.135, 4.276, 7.011], [0.604, 6.722, 5.882], [6.324, 7.329, 6.452], [3.176, 3.6, 8.646], [0.111, 2.088, 12.328], [0.968, 8.636, 12.521], [7.076, 2.378, 9.704], [7.843, 4.937, 9.029], [9.776, 2.42, 5.516], [7.457, 7.928, 10.182], [1.825, 8.27, 9.457], [1.421, 3.504, 6.681], [3.222, 7.095, 7.717], [8.947, 3.664, 11.009], [3.409, 7.758, 6.239], [8.639, 8.682, 7.847], [6.126, 4.232, 12.661], [4.869, 7.239, 5.73], [4.316, 8.466, 10.715], [10.0, 7.893, 5.617], [8.78, 8.806, 6.198], [2.454, 10.21, 11.154], [7.026, 10.352, 9.054], [6.449, 4.651, 11.059], [10.158, 2.507, 10.898], [7.131, 5.322, 13.272], [0.774, 3.142, 9.857], [5.224, 0.85, 7.07], [3.758, 9.966, 8.756], [10.437, 4.666, 15.254], [2.826, 3.955, 11.278], [0.204, 5.249, 5.261], [0.657, 6.54, 7.499], [3.05, 9.223, 9.989], [5.748, 2.313, 6.549], [9.278, 1.185, 10.272], [4.187, 5.458, 19.502], [1.542, 0.138, 17.999], [8.455, 2.048, 23.636], [1.674, 3.832, 18.016], [7.981, 1.963, 18.195], [5.423, 3.883, 19.59], [5.505, 7.221, 19.446], [6.004, 7.913, 12.702], [4.27, 9.02, 19.851], [3.205, 5.553, 23.63], [10.567, 7.312, 19.431], [10.896, 2.051, 23.579], [5.615, -0.008, 11.995], [8.457, 5.547, 23.631], [3.198, 9.052, 23.634], [10.85, 7.304, 21.622], [9.601, 7.3, 23.209], [1.52, 5.585, 19.922], [7.014, 9.048, 22.109], [4.058, 0.199, 17.91], [9.602, 0.297, 23.211], [6.813, 7.469, 17.953], [8.127, 3.794, 21.82], [4.376, 3.629, 17.536], [4.055, 7.346, 17.87], [4.348, 0.299, 23.209], [5.6, 0.298, 21.624], [8.13, 0.296, 21.823], [2.767, 1.966, 18.084], [5.601, 7.297, 21.622], [4.348, 7.301, 23.206], [4.351, 3.8, 23.211], [10.614, 0.32, 19.536], [6.757, 9.08, 19.999], [9.49, 7.848, 17.664], [1.765, 5.553, 22.103], [8.051, 9.034, 18.406], [9.596, 5.531, 19.226], [7.015, 5.547, 22.108], [8.129, 7.299, 21.821], [5.6, 3.798, 21.626], [10.852, 0.299, 21.623], [9.462, 9.071, 19.884], [10.897, 5.552, 23.576], [2.701, 5.682, 18.142], [9.47, 2.088, 19.71], [4.222, 2.086, 19.582], [2.878, 7.303, 21.815], [2.88, 0.302, 21.818], [1.521, 9.066, 19.993], [7.014, 2.045, 22.109], [7.431, 6.825, 11.868], [1.762, 9.052, 22.104], [1.543, 1.979, 19.824], [5.361, 0.293, 19.539], [10.892, 9.052, 23.579], [1.765, 2.051, 22.106], [3.203, 2.052, 23.635], [6.626, 5.57, 20.061], [6.863, 3.912, 18.128], [3.942, 1.681, 13.122], [1.562, 7.39, 18.044], [5.639, 9.048, 23.577], [9.602, 3.796, 23.207], [5.645, 2.048, 23.583], [5.647, 5.552, 23.582], [8.45, 9.048, 23.642], [2.879, 3.801, 21.82], [6.196, 0.682, 14.4], [10.649, 3.837, 19.448], [10.851, 3.797, 21.621], [2.875, 8.998, 18.469], [9.218, 0.28, 17.91], [2.689, 1.772, 14.513], [10.452, 2.992, 16.025], [5.448, 0.359, 16.187], [10.662, 10.068, 15.968], [8.651, 1.036, 13.241], [3.922, 1.459, 15.766], [9.431, 1.776, 15.337], [1.344, 5.74, 14.742], [4.612, 4.622, 13.053], [5.196, 9.212, 15.877], [3.635, 9.017, 13.145], [9.488, 3.339, 17.575], [6.78, 1.946, 19.876], [2.589, 5.831, 16.012], [6.073, 4.926, 15.856], [8.367, 5.725, 17.059], [4.828, 6.918, 15.269], [0.392, 7.338, 14.67], [6.675, 0.14, 17.878]]}, "run_times": ["melt and quench of 2 cells with the learned potential PET-MAD, 64 runs (164 atoms): 2,207 to 5,026 s each on 4 vCPUs (AMD EPYC, Intel Xeon).", "r²SCAN relaxation, 128 runs (164 atoms): 118 to 1,129 s each on 16 vCPUs (AMD EPYC, Intel Xeon).", "HSE06 single point, 4 runs (164 atoms): 443 to 894 s each on 16 vCPUs (AMD EPYC, Intel Xeon)."]}